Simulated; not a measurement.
{"formula": "CsCuRuF6", "space_group": "C2/c", "property": "orbital make-up of the electronic states", "method": {"name": "r²SCAN, with Löwdin's projections of the states", "program": "our DFT code", "known_error": "In our tests on 61 crystals, our DFT code and VASP agreed within 0.05 eV on a centre and 1 point on a share nine times in ten, but another choice of orbitals often changes a share by 10 to 60% of itself, and typically moves a centre by 0.1 eV, or by 0.3 for an early metal's d and 0.7 for a metal's p."}, "notes": ["Our DFT code projects the states on free atoms' orbitals, made orthogonal by Löwdin's method, and our own script averages over energy, so counts and shares are approximate.", "A shell's centre is the mean energy of the middle 80% of its filled states, over all its element's atoms, and its marks are the means around their 10% and 90% points. Its count includes its share of the bonds, so a formally empty shell has one too.", "What a shell has below the lowest energy that is counted, as in the 2s bands of N, O and F, is left out, so its count can be short.", "Energies are from the valence-band top, and states are counted down to −12 eV, or −17 for Cs 5p. A shell may have gaps between its marks, so its centre is a mean and needn't be a level. Weight in a distant band can pull a mark far out, and the centre too.", "The shares of the highest filled and the lowest empty state are means over any states that are degenerate with them. Those within 0.3 eV can differ, since a flatter band nearby can outweigh that state.", "The rest of the states lies in shells that aren't named, such as most elements' outer s, or in no orbital, as between the atoms. Most metals' empty p shells aren't projected on, so their neighbours' counts and shares take in part of that weight.", "The empty d shell of Cs isn't projected on, so the other atoms' shares take in part of that weight.", "These states are calculated without spin–orbit coupling, which would split Cs 5p.", "The remaining notes are on the crystal's structure and ground state.", "r²SCAN can choose the wrong magnetic order, or give one to a crystal that really has none."], "caution": "The crystal's structure or ground state is in some doubt; see the notes after the results.", "structure": {"cell": {"a": 10.279, "b": 10.669, "c": 7.148, "beta": 132.78}, "sites": [["Cs", "4e", 0, 0.3647, 0.25], ["Cu", "4a", 0, 0, 0], ["Ru", "4c", 0.25, 0.25, 0], ["F", "4e", 0, 0.0593, 0.25], ["F", "4e", 0, 0.6773, 0.25], ["F", "8f", 0.2017, 0.1198, 0.1415], ["F", "8f", 0.2051, 0.1364, 0.7458]], "relaxed_in": "r²SCAN", "starting_structure": "a calculated one from the Alexandria database"}, "values": {"filled_shells": {"Cs 5p": {"electrons_per_atom": 6.0, "centre_eV": -8.1, "lower_mark_eV": -8.3, "upper_mark_eV": -7.1}, "Cu 3d": {"electrons_per_atom": 9.2, "centre_eV": -2.6, "lower_mark_eV": -5.8, "upper_mark_eV": -1.3}, "Ru 4d": {"electrons_per_atom": 6.0, "centre_eV": -2.55, "lower_mark_eV": -7.4, "upper_mark_eV": -0.2}, "F 2p": {"electrons_per_atom": 5.6, "centre_eV": -5.54, "lower_mark_eV": -7.4, "upper_mark_eV": -3.7}}, "shares_within_0.3_eV_of_the_valence_band_top_percent": {"Ru 4d": 71, "F 2p": 18, "Cu 3d": 9, "the rest": 2}, "shares_within_0.3_eV_of_the_conduction_band_bottom_percent": {"Cu 3d": 65, "F 2p": 19, "Ru 4d": 13, "the rest": 4}, "shares_of_the_highest_filled_state_percent": {"Ru 4d": 77, "F 2p": 21, "the rest": 2}, "shares_of_the_lowest_empty_state_percent": {"Cu 3d": 54, "Ru 4d": 24, "F 2p": 18, "the rest": 4}}, "ground_state": {"method": "r²SCAN", "program": "our DFT code", "energy_above_hull_meV_per_atom": 26, "magnetic_order": "antiferromagnetic"}, "notes_on_the_results": {"notes": ["The highest energy at which Cs 5p holds most of the states is −7.96 eV, with no empty range between that and the next filled states.", "The remaining notes are on the crystal's structure and ground state.", "The crystal's relaxation began in space group Imma with 18 atoms in the primitive cell, and didn't keep that symmetry.", "Without a U, the gap in r²SCAN of a compound with moments on an open d shell can be several times too narrow.", "The ground state leaves out spin–orbit coupling, which is strong on Ru, and can change or remove the moments, and with them the order and any gap."]}, "run_times": {"this_property": ["Our DFT code, r²SCAN single point with density of states (18 atoms, 150 k-points, 891-point k-mesh for the density of states, spin-polarised): 6.7 min on 16 vCPUs (Intel Xeon)."]}}